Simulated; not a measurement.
{"title": "CH₃* → CH₂* + H*, at two bonded surface atoms (C–CH₃ and bare C) on otherwise H-covered diamond(110)", "sort": "decomposition of an adsorbed fragment", "process": "epitaxy on diamond from the vapour, or its doping, pretreatment or contamination", "equation": "CH₃* → CH₂* + H*", "surface": "H-covered diamond(110): unreconstructed. Each dangling bond bears H, except at the reacting site. The site is two bonded surface atoms (C and C), of which the first bears CH₃ and the second nothing. What it costs to uncover a site isn't counted. In the equation, * marks a group on the surface.", "series": [{"series": "decomposition of an adsorbed fragment, as the face changes (reaction: CH₃* → CH₂* + H*; crystal: diamond; cover of the other sites: H; other atom's group: nothing)", "what_changes": "the face", "here": "(110), at two bonded surface atoms (C–CH₃ and bare C)"}, {"series": "decomposition of an adsorbed fragment, as the reaction changes (crystal: diamond; face: (110); cover of the other sites: H; site: two bonded surface atoms; other atom's group: nothing)", "what_changes": "the reaction", "here": "CH₃* → CH₂* + H*, at two bonded surface atoms (C–CH₃ and bare C)"}], "method": {"slab": "The slab has 4 atomic layers, and was built at the bulk's r²SCAN+rVV10 lattice constants. Its lowest layer is held, as is the underside's ending of H. The top's reconstruction and cover were chosen, and weren't tested against others. For this record DFT relaxed all but the 48 held atoms of the slab's 146 (C₉₇H₄₉), in a periodic cell of 10.06 by 10.67 Å at 90° (1.07 nm²) that is 20 Å high. Any DFT that went into making the slab beforehand, as for its lattice constants, was done in our DFT code, another plane-wave PAW code.", "dft": "Plane-wave PAW DFT in VASP 6.6.1, with a cutoff of 500 eV, a 2×2 mesh of k-points shifted from Γ by 0.5 and 0.5 of a step, Gaussian smearing of 0.02 eV and a dipole correction. The PAW datasets are VASP's C_GW_new and H_GW, whose projectors are applied in real space on slabs. Structures were converged on r²SCAN+rVV10's own forces, to 0.03 eV/Å unless a doubt says otherwise, by our optimiser, in which a learned potential only chooses the next point. Each energy is then a single point from a fresh start, with its total moment held at a whole number. Where a closed shell on a slab had orbitals that polarise easily, or a narrow gap, a start with opposed moments was tried too, and a triplet if that won, if the gap was narrow or, in r²SCAN+rVV10, if one atom had filled and empty levels close together. A molecule with a small gap was tried at other total moments. Other methods began from r²SCAN+rVV10's moments, and on a slab kept an open shell's total. The lowest state is given, and that search can miss a lower one. The values in HSE06-D3(BJ), rev-vdW-DF2 and RPBE are such single points on r²SCAN+rVV10's structures, and not those methods' own minima or saddles. RPBE has no dispersion term, so can put a state that dispersion binds, as it does a large adsorbed molecule, far too high. Short launches in RPBE start each run, seed its spins, and print the charges of r²SCAN+rVV10's orbitals, which they then hold still. Their energies and forces, of which VASP can warn, aren't used.", "search": "Paths were searched with the potential PET-MAD (PET-MAD-S 1.6, learned from r²SCAN without spin), with D3(BJ) added. From 1 choice of reacting atoms it relaxed 95 poses with the bonds half made, tried to climb from 1 of them to saddles, and drove the bonds from 10 other starts, and found 11 paths, repeats included. 2 of the lowest paths were then tried in DFT. The record gives one that runs downhill from the gas if there is one, and otherwise the lowest, preferring those without side reactions. Each saddle has a negative curvature in DFT, and was followed down on both sides. A lower path, or another reaction altogether, may exist.", "clusters": "A value “on a cluster” is the slab's in HSE06-D3(BJ), plus the named method's less HSE06-D3(BJ)'s on C5H11, which is cut from each structure around the reacting atoms, with H on its 7 cut bonds. A gas is its own cluster. Those runs are PySCF's, all-electron and scalar-relativistic (X2C), with density fitting and no counterpoise correction. The functionals are in x2c-TZVPPall with added diffuse functions, and the VV10 and rVV10 terms are evaluated on densities that were converged without them. CCSD(T) is on restricted Hartree–Fock orbitals in x2c-TZVPPall, with a frozen core, and without the empty natural orbitals that MP2 and HSE06 hardly fill. MP2 adds those orbitals and the step to x2c-QZVPPall with diffuse functions, without extrapolating. Whatever the cluster leaves out, such as most of a molecule's binding by dispersion, stays the hybrid's. As a test of the cut, the change from r²SCAN+rVV10 to HSE06-D3(BJ) in the barrier differs by 0.01 eV between cluster and slab, or 0% of that value. In six other cases, ωB97M-V's values on a cluster lay a mean 0.07 eV (6%) from its values on the whole slab in our DFT code, mostly binding more, and 0.19 eV (25%) for one adsorption.", "zero_point_terms": "They are harmonic, from the vibrations of 9 atoms at and around the reacting bonds, with all the others held. Each is for r²SCAN+rVV10's own states, and needn't suit a method whose value is between others. DFT's are from central differences of 0.03 Å, which soften the turning of an X–H, so that a free H₂'s or HF's reads up to about 200i cm⁻¹. "}, "known_errors": ["This sort of step missed our check against measurements. Against a barrier that we estimated from the measured lifetime of SiH₃ on Si(001) and an assumed prefactor, with zero-point terms added and the lowest of our mechanisms, r²SCAN+rVV10 was 0.34 eV too low (36% of its size). On the same structures the error was 0.34 eV (37%) in HSE06-D3(BJ), 0.53 eV (56%) in rev-vdW-DF2, 0.40 eV (43%) in RPBE. These checks, and any counts of repeated searches, are from calculations in our DFT code, another code. On our DFT code's structures for 81 cases, VASP's barriers and energies differed from that code's by a mean 0.016 eV in r²SCAN+rVV10 (1.4% of their mean size), by 0.009 eV or less in HSE06-D3(BJ) and RPBE (under 1%), and by 0.031 eV in rev-vdW-DF2 (3%). In the 38 quickest of 64 cases that were repeated whole, r²SCAN+rVV10's values differed by a median 0.013 eV (1%). But three of those searches ended with another path or site, and had values up to fourfold, or 1.5 eV, apart.", "In 94 random steps of this kind, a second search with two to four times the tries found a path more than 0.1 eV lower, or one with no barrier, in 6, where barriers averaged 1.0 eV. Six slower ones hadn't ended, and neither search can find a mechanism that wasn't among its routes.", "In our DFT code, a finer k-mesh moved barriers and reaction energies by under 0.01 eV on average (under 1%), and by 0.17 eV at most.", "Energies are electronic ones, extrapolated to no smearing, with no zero-point, thermal or entropy terms and no spin–orbit coupling. They hold for this slab and coverage, and the slab's size wasn't varied for this case."], "reacting_bonds": {"site_and_mechanism": "the group's H moves to a surface C atom that is bonded to its site", "bonds_to_form": ["H145–C6"], "bonds_to_break": ["C143–H145"]}, "outcome": "One saddle was found on the path.", "values": [{"quantity": "barrier", "definition": "The energy of the saddle less that of the surface before the step.", "eV": {"r²SCAN+rVV10": 1.7, "CCSD(T) on a cluster": 1.75, "HSE06-D3(BJ)": 1.71, "rev-vdW-DF2": 1.56, "RPBE": 1.65, "ωB97M-V on a cluster": 1.77}, "agreement": "The slab's 3 methods with dispersion span 0.15 eV, or 9% of r²SCAN+rVV10's value.", "zero_point_term_to_add_eV": {"r²SCAN+rVV10": -0.16}}, {"quantity": "reverse barrier", "definition": "The energy of the saddle less that of the path's end.", "eV": {"r²SCAN+rVV10": 1.71, "CCSD(T) on a cluster": 1.85, "HSE06-D3(BJ)": 1.73, "rev-vdW-DF2": 1.56, "RPBE": 1.56, "ωB97M-V on a cluster": 1.84}, "agreement": "The slab's 3 methods with dispersion span 0.17 eV, or 10% of r²SCAN+rVV10's value.", "zero_point_term_to_add_eV": {"r²SCAN+rVV10": -0.14}}, {"quantity": "reaction energy", "definition": "The energy of the path's end less that of the surface before the step. It's negative where the step releases energy. The product is the minimum in which this path ends, and may not be the lowest.", "eV": {"r²SCAN+rVV10": -0.01, "CCSD(T) on a cluster": -0.1, "HSE06-D3(BJ)": -0.02, "rev-vdW-DF2": 0.0, "RPBE": 0.09, "ωB97M-V on a cluster": -0.07}, "agreement": "The slab's 3 methods with dispersion span 0.02 eV.", "zero_point_term_to_add_eV": {"r²SCAN+rVV10": -0.02}}], "rate_constants": {"about": "log₁₀ of rates in s⁻¹ over one saddle at one site, by harmonic transition-state theory. Each takes its method's energies, and r²SCAN+rVV10's quantum vibrations of the atoms that the zero-point terms cover, with those under 50 cm⁻¹ raised to that. The spread is that of the methods with dispersion. It isn't the whole error, since tunnelling, other paths, anharmonic motion and the other atoms' entropy are left out. None is given where a barrier is too low for the theory, or from a molecule that the method binds by under 3kT. They haven't been checked against measurements, and aren't rates of growth or etching.", "tables": [{"of": "From the surface before the step over the saddle.", "rates": [{"celsius": 700, "log10_per_second": {"r²SCAN+rVV10": 5.0, "CCSD(T) on a cluster": 4.7, "HSE06-D3(BJ)": 4.9, "rev-vdW-DF2": 5.7, "RPBE": 5.2, "ωB97M-V on a cluster": 4.6}, "spread_in_decades": 1.1}, {"celsius": 900, "log10_per_second": {"r²SCAN+rVV10": 6.4, "CCSD(T) on a cluster": 6.2, "HSE06-D3(BJ)": 6.3, "rev-vdW-DF2": 7.0, "RPBE": 6.6, "ωB97M-V on a cluster": 6.1}, "spread_in_decades": 0.9}, {"celsius": 1100, "log10_per_second": {"r²SCAN+rVV10": 7.4, "CCSD(T) on a cluster": 7.2, "HSE06-D3(BJ)": 7.3, "rev-vdW-DF2": 7.9, "RPBE": 7.6, "ωB97M-V on a cluster": 7.1}, "spread_in_decades": 0.8}]}, {"of": "Backwards from the path's end over the saddle.", "rates": [{"celsius": 700, "log10_per_second": {"r²SCAN+rVV10": 4.9, "CCSD(T) on a cluster": 4.2, "HSE06-D3(BJ)": 4.8, "rev-vdW-DF2": 5.7, "RPBE": 5.7, "ωB97M-V on a cluster": 4.3}, "spread_in_decades": 1.5}, {"celsius": 900, "log10_per_second": {"r²SCAN+rVV10": 6.4, "CCSD(T) on a cluster": 5.8, "HSE06-D3(BJ)": 6.3, "rev-vdW-DF2": 7.0, "RPBE": 7.0, "ωB97M-V on a cluster": 5.8}, "spread_in_decades": 1.2}, {"celsius": 1100, "log10_per_second": {"r²SCAN+rVV10": 7.4, "CCSD(T) on a cluster": 6.9, "HSE06-D3(BJ)": 7.3, "rev-vdW-DF2": 7.9, "RPBE": 7.9, "ωB97M-V on a cluster": 6.9}, "spread_in_decades": 1.0}]}]}, "notes": ["HSE06-D3(BJ)'s exact exchange is on VASP's coarser grid (PRECFOCK = Fast). "], "states": {"about": "All of these are r²SCAN+rVV10's, unless a key names another method. An atom's number is its place in the cell, and a bonded neighbour is any atom within about 1.3 times the sum of the covalent radii, which at a saddle can be a mere contact. Energies count from the surface before the step, with any arriving gas far away. An imaginary wavenumber is from DFT's curvature along a direction that the optimiser's model gave, so its size is roughly a lower limit. Stiff vibrations are the harmonic ones above 1300 cm⁻¹, of the atoms around the reacting bonds alone. An atom's moment is that within its Voronoi cell. A slab's gap and edges are those of the whole thin slab at its k-points, surface states and underside included, so they aren't the material's own. Those points omit Γ, so they can overstate even the slab's gap, and serve only to compare states. The dipole is the whole cell's, and is positive where its positive end is on top. Bader's charges are from VASP's smooth valence density, in basins that critic2 found, and in tests lay up to 0.23 e from those of our DFT code (about 6% of Si's, and 10% of H's). ", "in_order": [{"state": "the surface before the step", "is": "a minimum", "energy_eV": 0.0, "lengths_Å": {"H145–C6": 2.5, "C143–H145": 1.1}, "stiff_vibrations_per_cm": [1362, 1397, 1480, 1490, 3013, 3054, 3096, 3148], "bonded_neighbours_Å": {"C6": "C30 1.48, C10 1.49, C11 1.49", "C143": "H144 1.09, H146 1.09, H145 1.10, C11 1.57", "H145": "C143 1.10"}, "bader_charges_e": {"C6": -0.07, "C143": 0.12, "H145": -0.03}, "moments_muB": {"cell": 1.0, "C6": 0.69}, "gap_eV": {"r²SCAN+rVV10": 2.34, "HSE06-D3(BJ)": 3.06}, "band_edges_from_the_vacuum_eV": {"r²SCAN+rVV10": {"highest_filled": -3.55, "lowest_empty": -1.21}, "HSE06-D3(BJ)": {"highest_filled": -3.99, "lowest_empty": -0.93}}, "dipole_e_Å": -0.08}, {"state": "the path's start", "is": "a minimum", "energy_eV": 0.0, "lengths_Å": {"H145–C6": 2.5, "C143–H145": 1.1}}, {"state": "the saddle", "is": "a saddle", "energy_eV": 1.7, "lengths_Å": {"H145–C6": 1.41, "C143–H145": 1.46}, "angles_deg": {"C143–H145–C6": 101}, "imaginary_wavenumber_per_cm": 2125, "stiff_vibrations_per_cm": [1318, 1353, 1444, 1665, 3070, 3095, 3202], "bonded_neighbours_Å": {"C6": "C11 1.51, C10 1.51, C30 1.51", "C143": "H144 1.08, H146 1.09, C11 1.55", "H145": "none"}, "bader_charges_e": {"C6": -0.08, "C143": -0.08, "H145": 0.06}, "moments_muB": {"cell": 1.0, "C6": 0.36, "C143": 0.36}, "gap_eV": {"r²SCAN+rVV10": 1.9, "HSE06-D3(BJ)": 2.65}, "dipole_e_Å": -0.11}, {"state": "the path's end", "is": "a minimum", "energy_eV": -0.01, "lengths_Å": {"H145–C6": 1.09, "C143–H145": 2.47}, "stiff_vibrations_per_cm": [1310, 1348, 1376, 1460, 3035, 3048, 3112, 3202], "bonded_neighbours_Å": {"C6": "H145 1.09, C10 1.52, C30 1.52, C11 1.53", "C143": "H144 1.08, H146 1.08, C11 1.51", "H145": "C6 1.09"}, "bader_charges_e": {"C6": 0.06, "C143": -0.05, "H145": -0.06}, "moments_muB": {"cell": 1.0, "C143": 0.65}, "gap_eV": {"r²SCAN+rVV10": 2.44, "HSE06-D3(BJ)": 3.16}, "dipole_e_Å": -0.07}]}, "structures": {"about": "Positions in Å of the reacting groups and the atoms that hold them, with the vacuum along +z. The slab is periodic in its plane, so two bonded atoms may be printed a cell apart. The minima and saddles are r²SCAN+rVV10's.", "the path's start": "C6 3.77 2.70 10.52; C10 2.52 3.51 10.62; C11 5.02 3.48 10.73; C30 3.77 1.77 9.37; C143 5.02 3.87 12.25; H144 4.24 4.56 12.59; H145 4.84 2.93 12.77; H146 5.97 4.26 12.61", "the saddle": "C6 3.77 2.70 10.57; C10 2.52 3.53 10.61; C11 5.03 3.52 10.66; C30 3.77 1.75 9.39; C143 4.88 3.75 12.18; H144 4.17 4.44 12.62; H145 4.06 2.56 11.95; H146 5.76 3.58 12.80", "the path's end": "C6 3.76 2.67 10.62; C10 2.51 3.54 10.61; C11 5.03 3.52 10.71; C30 3.77 1.77 9.38; C143 5.03 4.06 12.12; H144 4.12 4.09 12.69; H145 3.73 2.05 11.52; H146 5.95 4.05 12.70"}, "run_times": ["relaxations with the learned potential PET-MAD and D3(BJ) (146 atoms): 56 s on 8 vCPUs (AMD EPYC).", "search for the step's paths with the learned potential PET-MAD and D3(BJ) (146 atoms): 544 s on 16 vCPUs (AMD EPYC).", "single points of a molecule or a capped cluster in HSE06-D3(BJ), ωB97M-V, r²SCAN+rVV10, in a triple-zeta basis, in PySCF, 3 runs (16 atoms): 150 to 152 s each on 8 vCPUs (Intel Xeon).", "CCSD(T) of a molecule or a capped cluster in a triple-zeta basis, with MP2 in a quadruple-zeta one, in PySCF, 3 runs (16 atoms): 219 to 349 s each on 16 vCPUs (AMD EPYC)."]}